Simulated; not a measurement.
{"formula": "Tl3NpTe4", "space_group": "Cmmm", "property": "altermagnetism and spin splitting", "method": {"name": "r²SCAN+rVV10", "program": "dft", "known_error": "Its classing of a given order agreed with a second analysis for all 137 antiferromagnets in our tests, so it is as sure as the calculated order and structure."}, "notes": ["These values belong to the calculated collinear order, which may well not be the real one, and another order would have others.", "The values leave out spin–orbit coupling.", "The remaining notes are on the crystal's structure and ground state.", "A partly filled 5f shell has several states in r²SCAN, and a calculation can end in one that is up to 0.1 eV per atom above the lowest, with another gap and another ranking of the magnetic orders. In our tests, r²SCAN's volumes for metals with moments on uranium, plutonium or americium ran from 6% too small to 15% too large.", "The moments on neptunium are the spins alone, without the orbital moment, which opposes the spin and is usually as large or larger. The real moments on neptunium, and their order, may be quite different, and in many such metals they vanish.", "DFT can miss strong correlation in the 5f bands of neptunium, so the real states at the Fermi level may be quite different.", "r²SCAN+rVV10 can give a metal moments that are too large, or that the real one lacks, and can choose the wrong order."], "caution": "The crystal's structure or ground state is in some doubt; see the notes after the results.", "values": {"is_altermagnet": false, "largest_spin_moment_within_a_sphere_μB": 3.64}, "structure": {"cell": {"a": 9.315, "b": 13.335, "c": 4.423}, "sites": [["Tl", "2a", 0, 0, 0], ["Tl", "4f", 0.25, 0.25, 0.5], ["Np", "2b", 0.5, 0, 0], ["Te", "4h", 0.2692, 0, 0.5], ["Te", "4i", 0, 0.2632, 0]], "relaxed_in": "r²SCAN+rVV10", "starting_structure": "a calculated one from the Alexandria database"}, "ground_state": {"method": "r²SCAN+rVV10", "program": "dft", "energy_above_hull_meV_per_atom": 73, "magnetic_order": "antiferromagnetic"}, "notes_on_the_results": {"notes": ["In the calculated order, spins are parallel out to 4.42 Å, and opposed in half of the Np–Np pairs at 8.13 Å and in none at 8.85 Å. The real crystal's pattern can be another.", "It isn't an altermagnet, since a translation takes one spin's atoms to the other's, which makes the two spins' bands the same at every k-point. None of the orders that were searched is one.", "The remaining notes are on the crystal's structure and ground state.", "In its magnetic order, a distortion strains the crystal by up to 0.5% and shifts atoms by up to 0.02 Å, which is averaged out in the structure that is given."]}}